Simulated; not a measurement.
{"formula": "C2Br2F4", "space_group": "P2_1/c", "property": "electric field gradients and quadrupole couplings", "method": {"name": "r²SCAN+rVV10", "program": "dft", "known_error": "In our tests on 74 crystals, 83 quadrupole couplings of various elements lay typically 10% from the measured ones, and within 25% four times in five, though small ones can be far off."}, "notes": ["The gradients are for atoms at rest. Vzz is the tensor's principal value of largest size. A coupling is the size of eQVzz/h, for the isotope's tabulated quadrupole moment Q (Stone, IAEA, INDC(NDS)-0833, 2021). A site's number counts its element's sites in the structure's order.", "The remaining notes are on the crystal's structure and ground state.", "In a crystal of molecules, the gap in r²SCAN+rVV10 was typically 35 to 45% narrower than by G₀W₀ in our tests."], "structure": {"cell": {"a": 5.874, "b": 6.131, "c": 8.331, "beta": 113.75}, "sites": [["C", "4e", 0.022, 0.1025, 0.4537], ["Br", "4e", 0.3491, 0.2239, 0.5895], ["F", "4e", 0.0036, 0.0483, 0.2936], ["F", "4e", 0.151, 0.752, 0.0621]], "relaxed_in": "r²SCAN+rVV10", "starting_structure": "a calculated one from the Materials Cloud three-dimensional crystals database, as copied in the data set Massive Atomic Diversity"}, "values": {"sites": {"C": {"Vzz_1e21_V_per_m2": -2.87, "asymmetry": 0.7}, "Br": {"Vzz_1e21_V_per_m2": 82.8, "asymmetry": 0.04, "Vzz_axis": "towards a neighbouring C", "isotope": "79Br", "quadrupole_coupling_size_MHz": 618, "highest_NQR_line_MHz": 309}, "F1": {"Vzz_1e21_V_per_m2": 28.2, "asymmetry": 0.02}, "F2": {"Vzz_1e21_V_per_m2": 28.1, "asymmetry": 0.02}}}, "ground_state": {"method": "r²SCAN+rVV10", "program": "dft", "energy_above_hull_meV_per_atom": 144, "magnetic_order": "none"}, "notes_on_the_results": {"notes": ["Among the atoms of Br, Vzz lies along 2 different directions.", "By Löwdin's projections, Br's p orbital along the axis of Vzz holds 1.17 electrons, and the two across it 1.94 each on average. These counts move charge from anions to cations, so they compare only between sites with like neighbours, and to about 0.03 electron. In our tests such counts followed large changes of a gradient, but not always those of about 10%."]}, "run_times": {"this_property": ["r²SCAN+rVV10 single point with electric field gradients (16 atoms, 150 k-points): 10 s on 16 vCPUs (Intel Xeon).", "r²SCAN+rVV10 single point (16 atoms, 150 k-points): 13 s on 16 vCPUs (Intel Xeon).", "Together these used 6.1 vCPU-minutes."]}}